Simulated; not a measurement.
{"formula": "CaFeSi2O6", "space_group": "C2/c", "property": "relaxed structure and ground state", "method": {"name": "PBE+U (U = 3.5 eV on Fe)", "program": "dft", "in_general": "The crystal is relaxed with density functional theory in a plane-wave PAW code, using PBE+U, with spin. That is PBE, a GGA functional, with Dudarev's U of 2.4 eV on V, 2.8 eV on Cr, 3.9 eV on Mn, 3.5 eV on Fe, 3.32 eV on Co, 6.2 eV on Ni, 4.38 eV on Mo and 6.2 eV on W. DFT starts from a learned potential's guess (PET-MAD or PET-OMat) where that lies near the starting structure, and from the starting structure too where the guess goes far. A few collinear magnetic orders are tried wherever a moment survives, and the relaxation keeps the starting symmetry unless such an order, or an order of the orbitals, lowers it. All this is at 0 K, for perfectly ordered crystals, without zero-point energy, spin–orbit coupling or long-range dispersion forces. Each U acts on the metal's d orbitals, made orthogonal to its neighbours' orbitals. The values are those that Wang et al. use (2021, Sci. Rep. 11, 15496), but we refitted V's, Cr's and Fe's to measured enthalpies, since theirs act on other orbitals and are too strong on these. With a U the d electrons can settle in several states. So where a magnetic ion's electrons have a choice of orbitals, or a magnet has little or no gap, the DFT code searches for the lowest state within the cell. Where its orbitals have less symmetry than the crystal, the atoms are free to follow.", "caveats": ["The reference energies of O₂, F₂, Cl₂ and each metal with a U, and most values of U, were fitted to measured formation enthalpies, which may have included this crystal's."]}, "caution": "Some of these results are doubtful; see the notes after them.", "structure": {"cell": {"a": 9.979, "b": 9.156, "c": 5.333, "beta": 105.34}, "sites": [["Ca", "4e", 0, 0.2027, 0.25], ["Fe", "4e", 0, 0.5931, 0.25], ["Si", "8f", 0.2119, 0.0919, 0.7632], ["O", "8f", 0.1196, 0.4086, 0.1545], ["O", "8f", 0.1352, 0.2446, 0.6744], ["O", "8f", 0.1505, 0.0171, -0.0007]], "relaxed_in": "PBE+U (U = 3.5 eV on Fe)", "starting_structure": "a measured one from the Crystallography Open Database", "before_relaxation": {"space_group": "C2/c", "cell": {"a": 9.845, "b": 9.029, "c": 5.245, "beta": 104.78}, "sites": [["Ca", "4e", 0, 0.1997, 0.25], ["Fe", "4e", 0, 0.5925, 0.25], ["Si", "8f", 0.2122, 0.0924, 0.7675], ["O", "8f", 0.1196, 0.4099, 0.1523], ["O", "8f", 0.1372, 0.2464, 0.6768], ["O", "8f", 0.1499, 0.0197, 0.0074]]}}, "values": {"volume_Å3_per_atom": 11.75, "density_g_per_cm3": 3.51, "formation_energy_eV_per_atom": -2.905, "band_gap_eV": 3.09, "least_direct_gap_eV": 3.11, "magnetic_order": "antiferromagnetic", "net_spin_moment_μB_per_formula_unit": 0.0, "largest_atomic_spin_moment_μB": 3.46}, "measured": ["Measured at 298 K: a = 9.845 Å, b = 9.029 Å, c = 5.245 Å and β = 104.78° (Redhammer, American Mineralogist, 2006; COD 9010072). The relaxed volume is 4.2% larger. In the measured cell, the relaxed fractional coordinates put every atom within 0.05 Å of its measured place."], "notes_on_the_results": {"notes": ["Relaxed CaFeSi₂O₆: space group C2/c, 20 atoms in the primitive cell, 11.75 Å³ per atom, 3.51 g/cm³", "Neighbours: Ca has 8 O (4 at 2.34 to 2.36 and 4 at 2.65 to 2.83 Å). Fe has 6 O (2 at 2.12, 2 at 2.17 and 2 at 2.20 Å) [FeO₆ octahedron, angles 80 to 95°]. Si has 4 O at 1.60 to 1.70 Å [SiO₄ tetrahedron, angles 103 to 118°]. O1 has 1 Si at 1.62 Å, 2 Fe at 2.17 and 2.20 Å and 1 Ca at 2.36 Å. O2 has 1 Si at 1.60 Å, 1 Fe at 2.12 Å and 1 Ca at 2.34 Å. O3 has 2 Si at 1.68 and 1.70 Å (137° apart) and 2 Ca at 2.65 and 2.83 Å. The shortest Ca–Si distance is 3.15 Å, Si–Si 3.15 Å, Fe–Fe 3.16 Å, Ca–Fe 3.26 Å and Fe–Si 3.33 Å.", "Formation energy: −2.905 eV per atom, from fcc Ca (space group Fm-3m), Fe's fitted energy, Si (space group Fd-3m) and O₂'s fitted energy.", "Magnetism: antiferromagnetic, with no net moment. Spins are parallel out to 5.33 Å, and opposed in all of the Fe–Fe pairs at 5.76 Å and in all at 6.77 Å. The spins form alternating (100) layers, 4.8 Å apart. The moments within atomic spheres, whose radii are about 0.4 of each atom's shortest bond and so grow with it, are Fe ±3.46, O1 ±0.04 μB.", "This is the lowest state found from 11 collinear starts. On the structure relaxed from parallel spins, rougher runs with fewer k-points give the states these energies in meV per Fe, by the share of Fe–Fe pairs that are opposed: this order (none at 3.16 Å, all at 5.76 Å and all at 6.77 Å), −1.9; none at 3.16 Å, half at 5.76 Å and half at 6.77 Å, −1.0; parallel, 0; half at 3.16 Å, all at 5.76 Å and half at 6.77 Å, +0.6; all at 3.16 Å, all at 5.76 Å and none at 6.77 Å, +2.9. With the full k-points, and relaxed only where that promised a gain, this state lies 1.9 meV per Fe below parallel spins. Relaxing this order promised next to no gain, so its structure is the one to which the parallel start relaxed. The list leaves out further states, from +0.8 up.", "Occupations of the d shells' natural orbitals, out of 1 for each spin, with U = 3.5 eV on Fe: Fe, majority 1.00 × 3, 0.99 × 2 and minority 0.99, 0.11, 0.10, 0.03 × 2.", "These electrons may settle in several states, and this is the lowest that a search found in this cell.", "Band gap (PBE+U): 3.09 eV, indirect. The least direct gap is 3.11 eV. That is in the zone of the magnetic cell, which is twice as large as the crystal's primitive cell and folds its bands."]}, "run_times": {"this_calculation": ["PBE+U single point, 13 runs: from 8 s (20 atoms, 30 k-points, light settings) to 42 s (20 atoms, 48 k-points, spin-polarised) on 4 vCPUs, summing to 3.8 min.", "PBE+U single point, 9 runs (spin-polarised): from 6 s (40 atoms, 16 k-points, light settings) to 73 s (40 atoms, 90 k-points) on 16 vCPUs, summing to 3.9 min.", "PBE+U search for the lowest filling of the orbitals, 2 runs (spin-polarised, light settings): 9 s (40 atoms, 6 k-points) and 1.7 min (20 atoms, 12 k-points) on 4 vCPUs (AMD EPYC).", "PBE+U relaxation (20 atoms, 45 k-points, spin-polarised, 7 steps): 59 s on 16 vCPUs (AMD EPYC).", "PBE+U single point with band energies, 2 runs (40 atoms, 90 k-points, spin-polarised): 86 s (bands at 20 k-points) and 2.3 min (bands at 81 k-points) on 16 vCPUs (Intel Xeon).", "Together these used 2.7 vCPU-hours."]}}